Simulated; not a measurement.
{"material": "Al₀.₃₁₂₅Ga₀.₆₈₇₅N/Al₀.₅Ga₀.₅N on GaN(0001)", "family": "junctions of wurtzite nitrides and oxides", "design": {"substrate": "GaN", "face": "0001", "first": "Al0.3125Ga0.6875N", "second": "Al0.5Ga0.5N"}, "junction": "Al₀.₃₁₂₅Ga₀.₆₈₇₅N/Al₀.₅Ga₀.₅N on GaN(0001)", "substrate": "GaN", "face": "0001", "method": "VASP. Each layer is strained to the substrate's lattice and relaxed in r²SCAN+rVV10. Its band edges are HSE06's, plus the shift that spin–orbit coupling gives the valence edge in r²SCAN. A superlattice of the two, relaxed in r²SCAN, lines them up. An alloy's conduction edge is the centre of its lowest unfolded valley.", "check_against_measurements": {"summary": "Against ten measured wurtzite junctions, all with GaN or ZnO as one side, changes in the barrier for holes were worse than predicting none. That comes from ScAlN on GaN, which missed a second-hand value (Jin et al., 2020, as quoted by Lonergan et al., 2026) by 0.79 eV. Our DFT code gives the same barrier within 0.01, and the cause is unchecked. Scandium was left out of these rules after that was seen. The other nine missed by 0.07 on average, where their measured barriers average only 0.11 and none is over 0.25, so they miss the bar too. Of four barriers for electrons, two came out at about half the measured value, and one at over twice it. Larger barriers are unchecked, and the gaps weren't scored.", "properties": {"barrier for electrons": {"bar": "missed, with only four measured junctions against the six needed, which were 0.18 eV off on barriers that average 0.33", "least_change_taken_as_resolved": "0.35 eV"}, "barrier for holes": {"bar": "missed, with an error in a change of 0.25 eV, or 0.09 without one junction with scandium, where predicting no change has 0.17 and the bar is half of that", "least_change_taken_as_resolved": "0.35 eV"}}, "failed": {"barrier for holes, counting one junction with scandium, which was then left out of the family": "an error in a change of 0.25 eV, against a bar of 0.09 and 0.17 for predicting no change"}}, "limits": "The atoms are at rest and the interfaces abrupt. Each layer is taken as coherent and uniform, whether or not it could be grown so. This method's gaps are mostly too small, by up to about 0.3 eV in cubic III–V compounds, 0.5 in cubic II–VI ones and 0.9 in ZnO, so it can close a narrow gap that is really open. On this polar face the layers' polarisation gives them fields. The barriers are the steps at the interfaces, without those. An alloy's small cell can split its top valence bands without any strain, which lifts its valence edge. The small cell also mixes the valleys, so the conduction edge can lie 0.3 eV above the cell's lowest level, and is then uncertain by about 0.1. The line-up is the mean over two cuts of the alloy's cell, of which the first is shown.", "definition": "A barrier is the step in energy that a carrier meets in passing from the first layer into the second, as the mean of the superlattice's two interfaces. For electrons it is the second layer's conduction edge less the first's, and for holes the first layer's valence edge less the second's.", "barriers_eV": {"HSE06": {"electrons": 0.233, "holes": 0.091}, "HSE06 with spin–orbit coupling": {"electrons": 0.233, "holes": 0.093}}, "alignment_as_calculated": "of type I, with both carriers in the first layer, though its smaller barrier is near enough to zero for the method's error to change the type", "fields_along_0001_in_the_superlattices_layers_MV_per_cm": [-1.4, 0.8], "first_layer": {"material": "Al0.3125Ga0.6875N", "cell": "one special quasirandom structure of 32 atoms", "unstrained_a_by_Vegards_law_A": 3.157, "mean_strain_in_plane_percent": 0.79, "strain_along_growth_axis_percent": -0.25, "mean_tensile_stress_in_plane_GPa": 3.8, "mean_bond_lengths_A": {"Al–N": 1.904, "Ga–N": 1.953}, "band_gap_eV": {"HSE06": 3.796, "HSE06 with spin–orbit coupling": 3.795}, "HSE06_valleys_above_conduction_edge_eV": {"Γ": [0.0], "U": [1.82, 1.82, 1.81], "K": [2.54], "M": [2.58, 2.58, 2.59]}, "r2SCAN_splitting_of_top_two_valence_bands_by_strain_and_the_cells_low_symmetry_eV": 0.028, "structure_before_relaxing": {"cell_A": [[6.364, 0.0, 0.0], [-3.182, 5.511, 0.0], [0.0, 0.0, 10.182]], "symbols": ["Al", "N", "Ga", "N", "Al", "N", "Ga", "N", "Al", "N", "Ga", "N", "Ga", "N", "Ga", "N", "Ga", "N", "Al", "N", "Ga", "N", "Ga", "N", "Al", "N", "Ga", "N", "Ga", "N", "Ga", "N"], "positions_A": [[0.0, 1.837, 1.273], [0.0, 1.837, 3.182], [1.591, 0.919, 3.818], [1.591, 0.919, 0.636], [0.0, 1.837, 6.364], [0.0, 1.837, 8.273], [1.591, 0.919, 8.909], [1.591, 0.919, 5.727], [-1.591, 4.593, 1.273], [-1.591, 4.593, 3.182], [0.0, 3.674, 3.818], [0.0, 3.674, 0.636], [-1.591, 4.593, 6.364], [-1.591, 4.593, 8.273], [0.0, 3.674, 8.909], [0.0, 3.674, 5.727], [3.182, 1.837, 1.273], [3.182, 1.837, 3.182], [4.773, 0.919, 3.818], [4.773, 0.919, 0.636], [3.182, 1.837, 6.364], [3.182, 1.837, 8.273], [4.773, 0.919, 8.909], [4.773, 0.919, 5.727], [1.591, 4.593, 1.273], [1.591, 4.593, 3.182], [3.182, 3.674, 3.818], [3.182, 3.674, 0.636], [1.591, 4.593, 6.364], [1.591, 4.593, 8.273], [3.182, 3.674, 8.909], [3.182, 3.674, 5.727]]}, "structure_after_relaxing": {"cell_A": [[6.364, 0.0, 0.0], [-3.182, 5.511, 0.0], [0.0, 0.0, 10.204]], "symbols": ["Al", "N", "Ga", "N", "Al", "N", "Ga", "N", "Al", "N", "Ga", "N", "Ga", "N", "Ga", "N", "Ga", "N", "Al", "N", "Ga", "N", "Ga", "N", "Al", "N", "Ga", "N", "Ga", "N", "Ga", "N"], "positions_A": [[-0.003, 1.836, 1.273], [-0.037, 1.817, 3.164], [1.582, 0.918, 3.806], [1.553, 0.902, 0.685], [-0.005, 1.835, 6.351], [-0.003, 1.839, 8.25], [1.581, 0.923, 8.928], [1.556, 0.937, 5.763], [-1.589, 4.593, 1.259], [-1.589, 4.595, 3.149], [-0.0, 3.672, 3.796], [0.002, 3.67, 0.707], [-1.587, 4.592, 6.366], [-1.588, 4.591, 8.317], [0.002, 3.665, 8.939], [0.001, 3.634, 5.753], [3.185, 1.833, 1.273], [3.216, 1.814, 3.225], [4.781, 0.917, 3.802], [4.812, 0.899, 0.68], [3.189, 1.832, 6.354], [3.184, 1.836, 8.313], [4.782, 0.921, 8.93], [4.812, 0.937, 5.706], [1.589, 4.596, 1.271], [1.587, 4.636, 3.169], [3.181, 3.681, 3.795], [3.179, 3.713, 0.695], [1.589, 4.599, 6.356], [1.588, 4.593, 8.307], [3.18, 3.676, 8.939], [3.183, 3.677, 5.742]]}}, "second_layer": {"material": "Al0.5Ga0.5N", "cell": "one special quasirandom structure of 32 atoms", "unstrained_a_by_Vegards_law_A": 3.142, "mean_strain_in_plane_percent": 1.27, "strain_along_growth_axis_percent": -0.5, "mean_tensile_stress_in_plane_GPa": 6.0, "mean_bond_lengths_A": {"Al–N": 1.906, "Ga–N": 1.957}, "band_gap_eV": {"HSE06": 4.12, "HSE06 with spin–orbit coupling": 4.121}, "HSE06_valleys_above_conduction_edge_eV": {"Γ": [0.0], "U": [1.61, 1.62, 1.62], "K": [2.23], "M": [2.25, 2.27, 2.3]}, "r2SCAN_splitting_of_top_two_valence_bands_by_strain_and_the_cells_low_symmetry_eV": 0.084, "structure_before_relaxing": {"cell_A": [[6.364, 0.0, 0.0], [-3.182, 5.511, 0.0], [0.0, 0.0, 10.075]], "symbols": ["Al", "N", "Al", "N", "Ga", "N", "Ga", "N", "Al", "N", "Al", "N", "Ga", "N", "Ga", "N", "Al", "N", "Ga", "N", "Al", "N", "Ga", "N", "Ga", "N", "Al", "N", "Ga", "N", "Al", "N"], "positions_A": [[0.0, 1.837, 1.259], [0.0, 1.837, 3.149], [1.591, 0.919, 3.778], [1.591, 0.919, 0.63], [0.0, 1.837, 6.297], [0.0, 1.837, 8.186], [1.591, 0.919, 8.816], [1.591, 0.919, 5.667], [-1.591, 4.593, 1.259], [-1.591, 4.593, 3.149], [0.0, 3.674, 3.778], [0.0, 3.674, 0.63], [-1.591, 4.593, 6.297], [-1.591, 4.593, 8.186], [0.0, 3.674, 8.816], [0.0, 3.674, 5.667], [3.182, 1.837, 1.259], [3.182, 1.837, 3.149], [4.773, 0.919, 3.778], [4.773, 0.919, 0.63], [3.182, 1.837, 6.297], [3.182, 1.837, 8.186], [4.773, 0.919, 8.816], [4.773, 0.919, 5.667], [1.591, 4.593, 1.259], [1.591, 4.593, 3.149], [3.182, 3.674, 3.778], [3.182, 3.674, 0.63], [1.591, 4.593, 6.297], [1.591, 4.593, 8.186], [3.182, 3.674, 8.816], [3.182, 3.674, 5.667]]}, "structure_after_relaxing": {"cell_A": [[6.364, 0.0, 0.0], [-3.182, 5.511, 0.0], [0.0, 0.0, 10.101]], "symbols": ["Al", "N", "Al", "N", "Ga", "N", "Ga", "N", "Al", "N", "Al", "N", "Ga", "N", "Ga", "N", "Al", "N", "Ga", "N", "Al", "N", "Ga", "N", "Ga", "N", "Al", "N", "Ga", "N", "Al", "N"], "positions_A": [[0.003, 1.836, 1.266], [0.034, 1.854, 3.161], [1.595, 0.919, 3.743], [1.593, 0.917, 0.713], [0.009, 1.838, 6.275], [0.005, 1.837, 8.224], [1.597, 0.92, 8.846], [1.63, 0.937, 5.647], [-1.597, 4.591, 1.264], [-1.597, 4.592, 3.171], [-0.006, 3.673, 3.743], [-0.037, 3.654, 0.701], [-1.593, 4.594, 6.276], [-1.627, 4.577, 8.237], [-0.005, 3.676, 8.846], [-0.002, 3.676, 5.636], [3.18, 1.844, 1.257], [3.146, 1.862, 3.148], [4.768, 0.926, 3.761], [4.771, 0.96, 0.695], [3.174, 1.842, 6.285], [3.175, 1.879, 8.19], [4.765, 0.925, 8.831], [4.736, 0.938, 5.715], [1.6, 4.587, 1.256], [1.596, 4.553, 3.208], [3.188, 3.669, 3.759], [3.223, 3.651, 0.635], [1.595, 4.584, 6.285], [1.625, 4.571, 8.251], [3.185, 3.668, 8.833], [3.185, 3.631, 5.653]]}}, "superlattice_before_relaxing": {"cell_A": [[6.364, 0.0, 0.0], [-3.182, 5.511, 0.0], [0.0, 0.0, 30.457]], "symbols": ["Al", "N", "Ga", "N", "Al", "N", "Ga", "N", "Al", "N", "Ga", "N", "Ga", "N", "Ga", "N", "Ga", "N", "Al", "N", "Ga", "N", "Ga", "N", "Al", "N", "Ga", "N", "Ga", "N", "Ga", "N", "Al", "N", "Ga", "N", "Al", "N", "Ga", "N", "Ga", "N", "Al", "N", "Al", "N", "Ga", "N", "Al", "N", "Al", "N", "Ga", "N", "Ga", "N", "Al", "N", "Al", "N", "Ga", "N", "Ga", "N", "Al", "N", "Ga", "N", "Al", "N", "Ga", "N", "Ga", "N", "Al", "N", "Ga", "N", "Al", "N", "Al", "N", "Al", "N", "Al", "N", "Al", "N", "Al", "N", "Ga", "N", "Ga", "N", "Al", "N"], "positions_A": [[-0.003, 1.836, 1.273], [-0.037, 1.817, 3.164], [1.582, 0.918, 3.806], [1.553, 0.902, 0.685], [-0.005, 1.835, 6.351], [-0.003, 1.839, 8.25], [1.581, 0.923, 8.928], [1.556, 0.937, 5.763], [-1.589, 4.593, 1.259], [-1.589, 4.595, 3.149], [-0.0, 3.672, 3.796], [0.002, 3.67, 0.707], [-1.587, 4.592, 6.366], [-1.588, 4.591, 8.317], [0.002, 3.665, 8.939], [0.001, 3.634, 5.753], [3.185, 1.833, 1.273], [3.216, 1.814, 3.225], [4.781, 0.917, 3.802], [4.812, 0.899, 0.68], [3.189, 1.832, 6.354], [3.184, 1.836, 8.313], [4.782, 0.921, 8.93], [4.812, 0.937, 5.706], [1.589, 4.596, 1.271], [1.587, 4.636, 3.169], [3.181, 3.681, 3.795], [3.179, 3.713, 0.695], [1.589, 4.599, 6.356], [1.588, 4.593, 8.307], [3.18, 3.676, 8.939], [3.183, 3.677, 5.742], [-0.003, 1.836, 11.477], [-0.037, 1.817, 13.369], [1.582, 0.918, 14.011], [1.553, 0.902, 10.889], [-1.589, 4.593, 11.464], [-1.589, 4.595, 13.353], [-0.0, 3.672, 14.0], [0.002, 3.67, 10.911], [3.185, 1.833, 11.477], [3.216, 1.814, 13.429], [4.781, 0.917, 14.006], [4.812, 0.899, 10.884], [1.589, 4.596, 11.475], [1.587, 4.636, 13.373], [3.181, 3.681, 13.999], [3.179, 3.713, 10.899], [0.003, 1.836, 16.572], [0.034, 1.854, 18.467], [1.595, 0.919, 19.05], [1.593, 0.917, 16.019], [0.009, 1.838, 21.581], [0.005, 1.837, 23.53], [1.597, 0.92, 24.152], [1.63, 0.937, 20.953], [-1.597, 4.591, 16.57], [-1.597, 4.592, 18.477], [-0.006, 3.673, 19.049], [-0.037, 3.654, 16.007], [-1.593, 4.594, 21.583], [-1.627, 4.577, 23.543], [-0.005, 3.676, 24.152], [-0.002, 3.676, 20.942], [3.18, 1.844, 16.563], [3.146, 1.862, 18.455], [4.768, 0.926, 19.067], [4.771, 0.96, 16.001], [3.174, 1.842, 21.591], [3.175, 1.879, 23.496], [4.765, 0.925, 24.137], [4.736, 0.938, 21.021], [1.6, 4.587, 16.562], [1.596, 4.553, 18.514], [3.188, 3.669, 19.065], [3.223, 3.651, 15.941], [1.595, 4.584, 21.591], [1.625, 4.571, 23.558], [3.185, 3.668, 24.139], [3.185, 3.631, 20.959], [0.003, 1.836, 26.673], [0.034, 1.854, 28.568], [1.595, 0.919, 29.15], [1.593, 0.917, 26.12], [-1.597, 4.591, 26.671], [-1.597, 4.592, 28.578], [-0.006, 3.673, 29.15], [-0.037, 3.654, 26.108], [3.18, 1.844, 26.664], [3.146, 1.862, 28.555], [4.768, 0.926, 29.168], [4.771, 0.96, 26.102], [1.6, 4.587, 26.663], [1.596, 4.553, 28.615], [3.188, 3.669, 29.166], [3.223, 3.651, 26.042]]}, "superlattice_after_relaxing": {"cell_A": [[6.364, 0.0, 0.0], [-3.182, 5.511, 0.0], [0.0, 0.0, 30.457]], "symbols": ["Al", "N", "Ga", "N", "Al", "N", "Ga", "N", "Al", "N", "Ga", "N", "Ga", "N", "Ga", "N", "Ga", "N", "Al", "N", "Ga", "N", "Ga", "N", "Al", "N", "Ga", "N", "Ga", "N", "Ga", "N", "Al", "N", "Ga", "N", "Al", "N", "Ga", "N", "Ga", "N", "Al", "N", "Al", "N", "Ga", "N", "Al", "N", "Al", "N", "Ga", "N", "Ga", "N", "Al", "N", "Al", "N", "Ga", "N", "Ga", "N", "Al", "N", "Ga", "N", "Al", "N", "Ga", "N", "Ga", "N", "Al", "N", "Ga", "N", "Al", "N", "Al", "N", "Al", "N", "Al", "N", "Al", "N", "Al", "N", "Ga", "N", "Ga", "N", "Al", "N"], "positions_A": [[0.003, 1.839, 1.238], [-0.032, 1.818, 3.137], [1.582, 0.916, 3.785], [1.555, 0.9, 0.628], [-0.005, 1.835, 6.337], [-0.003, 1.839, 8.244], [1.581, 0.924, 8.925], [1.555, 0.936, 5.749], [-1.589, 4.593, 1.222], [-1.588, 4.595, 3.12], [0.0, 3.671, 3.771], [-0.001, 3.672, 0.652], [-1.586, 4.592, 6.355], [-1.588, 4.591, 8.315], [0.003, 3.665, 8.937], [0.0, 3.634, 5.738], [3.177, 1.836, 1.25], [3.214, 1.815, 3.206], [4.783, 0.916, 3.773], [4.807, 0.9, 0.683], [3.191, 1.832, 6.338], [3.185, 1.836, 8.307], [4.782, 0.92, 8.929], [4.814, 0.937, 5.686], [1.588, 4.588, 1.239], [1.589, 4.631, 3.144], [3.182, 3.682, 3.773], [3.182, 3.711, 0.642], [1.589, 4.6, 6.34], [1.588, 4.594, 8.301], [3.179, 3.676, 8.936], [3.184, 3.677, 5.728], [-0.002, 1.836, 11.486], [-0.035, 1.816, 13.388], [1.584, 0.915, 14.03], [1.552, 0.903, 10.895], [-1.59, 4.594, 11.467], [-1.59, 4.597, 13.36], [-0.005, 3.674, 14.013], [0.003, 3.67, 10.92], [3.183, 1.834, 11.483], [3.215, 1.815, 13.443], [4.779, 0.919, 14.023], [4.812, 0.899, 10.893], [1.589, 4.596, 11.485], [1.589, 4.636, 13.394], [3.185, 3.681, 14.02], [3.178, 3.714, 10.905], [-0.002, 1.836, 16.553], [0.032, 1.856, 18.456], [1.596, 0.921, 19.045], [1.588, 0.915, 16.002], [0.009, 1.837, 21.59], [0.005, 1.836, 23.544], [1.598, 0.919, 24.169], [1.63, 0.938, 20.953], [-1.592, 4.595, 16.569], [-1.592, 4.594, 18.475], [-0.006, 3.673, 19.051], [-0.039, 3.656, 15.979], [-1.595, 4.594, 21.586], [-1.628, 4.576, 23.552], [-0.006, 3.676, 24.165], [-0.001, 3.675, 20.946], [3.184, 1.836, 16.542], [3.149, 1.857, 18.44], [4.768, 0.927, 19.07], [4.777, 0.96, 15.933], [3.174, 1.843, 21.597], [3.175, 1.88, 23.507], [4.764, 0.926, 24.156], [4.736, 0.939, 21.027], [1.591, 4.599, 16.553], [1.592, 4.557, 18.508], [3.187, 3.667, 19.054], [3.22, 3.66, 15.979], [1.596, 4.583, 21.6], [1.626, 4.571, 23.571], [3.186, 3.667, 24.158], [3.184, 3.63, 20.955], [0.004, 1.838, 26.697], [0.036, 1.86, 28.591], [1.588, 0.917, 29.185], [1.594, 0.916, 26.143], [-1.596, 4.589, 26.698], [-1.593, 4.589, 28.61], [-0.005, 3.67, 29.2], [-0.039, 3.654, 26.124], [3.179, 1.843, 26.697], [3.145, 1.862, 28.597], [4.775, 0.922, 29.196], [4.771, 0.96, 26.126], [1.597, 4.585, 26.688], [1.592, 4.548, 28.642], [3.186, 3.674, 29.203], [3.223, 3.649, 26.065]]}, "run_times": ["r²SCAN+rVV10 relaxation of a strained layer in VASP, 2 runs (32 atoms): 610 to 1,066 s each on 16 vCPUs (AMD EPYC, Intel Xeon).", "r²SCAN and HSE06 levels of a strained layer in VASP, 2 runs (32 atoms): 1,461 to 1,725 s each on 16 vCPUs (AMD EPYC, Intel Xeon).", "r²SCAN levels of a strained layer, without and with spin–orbit coupling, in VASP, 2 runs (32 atoms): 455 to 636 s each on 16 vCPUs (AMD EPYC, Intel Xeon).", "r²SCAN relaxation of the superlattice in VASP, 2 runs (96 atoms): 1,018 to 1,125 s each on 60 vCPUs (AMD EPYC)."]}